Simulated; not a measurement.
{"formula": "YNiCu", "space_group": "P-6m2", "property": "orbital make-up of the electronic states", "method": {"name": "r²SCAN, with Löwdin's projections of the states", "program": "our DFT code", "known_error": "In our tests on 61 crystals, our DFT code and VASP agreed within 0.05 eV on a centre and 1 point on a share nine times in ten, but another choice of orbitals often changes a share by 10 to 60% of itself, and typically moves a centre by 0.1 eV, or by 0.3 for an early metal's d and 0.7 for a metal's p."}, "notes": ["Our DFT code projects the states on free atoms' orbitals, made orthogonal by Löwdin's method, and our own script averages over energy, so counts and shares are approximate.", "A shell's centre is the mean energy of the middle 80% of its filled states, over all its element's atoms, and its marks are the means around their 10% and 90% points. Its count includes its share of the bonds, so a formally empty shell has one too.", "Energies are from the Fermi level, and states are counted down to −12 eV, or −17 for Y 4d. A shell may have gaps between its marks, so its centre is a mean and needn't be a level. Weight in a distant band can pull a mark far out, and the centre too.", "Densities of states are of both spins, and are converged to about 5%, except beside narrow peaks and in dips. Those at the Fermi level are averaged over about 0.1 eV, so beside a steep edge they take in its tail.", "The rest of the states lies in shells that aren't named, such as most elements' outer s, or in no orbital, as between the atoms. Most metals' empty p shells aren't projected on, so their neighbours' counts and shares take in part of that weight.", "The d shell of Y is wide enough to take in part of the neighbours' states, so its weight in the filled states and at the Fermi level can be too high."], "values": {"filled_shells": {"Y 4d": {"electrons_per_atom": 2.2, "centre_eV": -2.53, "lower_mark_eV": -4.6, "upper_mark_eV": -0.5}, "Ni 3d": {"electrons_per_atom": 9.0, "centre_eV": -1.67, "lower_mark_eV": -3.1, "upper_mark_eV": -0.9}, "Cu 3d": {"electrons_per_atom": 9.7, "centre_eV": -3.42, "lower_mark_eV": -3.9, "upper_mark_eV": -2.0}}, "states_at_the_fermi_level_per_eV_per_atom": 0.71, "mean_states_per_eV_per_atom_in_ranges_from_the_fermi_level": {"−1.5 to 0 eV": 1.31, "−0.3 to 0 eV": 0.53, "0 to 0.3 eV": 0.71, "0 to 1.5 eV": 0.79}, "shares_at_the_fermi_level_percent": {"Y 4d": 42, "Ni 3d": 23, "Cu 3d": 5, "the rest": 29}, "states_at_the_fermi_level_per_eV_per_atom_of_its_element": {"Y 4d": 0.91, "Ni 3d": 0.5, "Cu 3d": 0.11}}, "structure": {"cell": {"a": 4.078, "c": 3.661}, "sites": [["Y", "1a", 0, 0, 0], ["Ni", "1d", "1/3", "2/3", 0.5], ["Cu", "1f", "2/3", "1/3", 0.5]], "relaxed_in": "r²SCAN", "starting_structure": "a calculated one from the Alexandria database"}, "ground_state": {"method": "r²SCAN", "program": "our DFT code", "energy_above_hull_meV_per_atom": 38, "magnetic_order": "none"}, "notes_on_the_results": {"notes": ["Within 1.5 eV of the Fermi level the density of states, per eV and atom and averaged over about 0.1 eV, is highest (3.95) at −1.35 eV. It stays above half of that from −1.58 to −1.18 eV, which reaches beyond those 1.5 eV. Within 1.5 eV of the Fermi level it is lowest (0.44) at −0.95 eV.", "The remaining notes are on the crystal's structure and ground state.", "Another structure of this formula, one from Alexandria in space group Pmma, lies 14 meV per atom below the crystal."]}, "run_times": {"this_property": ["Our DFT code, r²SCAN single point with density of states (3 atoms, 10×10×10 k-mesh, 6,498-point k-mesh for the density of states): 21 s on 4 vCPUs (AMD EPYC)."]}}